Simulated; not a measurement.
{"formula": "In4Ga", "space_group": "P4/nbm", "property": "orbital make-up of the electronic states", "method": {"name": "r²SCAN, with Löwdin's projections of the states", "program": "our DFT code", "known_error": "In our tests on 61 crystals, our DFT code and VASP agreed within 0.05 eV on a centre and 1 point on a share nine times in ten, but another choice of orbitals often changes a share by 10 to 60% of itself, and typically moves a centre by 0.1 eV, or by 0.3 for an early metal's d and 0.7 for a metal's p."}, "notes": ["Our DFT code projects the states on free atoms' orbitals, made orthogonal by Löwdin's method, and our own script averages over energy, so counts and shares are approximate.", "A shell's centre is the mean energy of the middle 80% of its filled states, over all its element's atoms, and its marks are the means around their 10% and 90% points. Its count includes its share of the bonds, so a formally empty shell has one too.", "Energies are from the Fermi level, and states are counted down to −17 eV. A shell may have gaps between its marks, so its centre is a mean and needn't be a level. Weight in a distant band can pull a mark far out, and the centre too.", "Densities of states are of both spins, and are converged to about 5%, except beside narrow peaks and in dips. Those at the Fermi level are averaged over about 0.1 eV, so beside a steep edge they take in its tail.", "The rest of the states lies in shells that aren't named, such as most elements' outer s, or in no orbital, as between the atoms.", "These states are calculated without spin–orbit coupling, which would split In 5p."], "values": {"filled_shells": {"In 5s": {"electrons_per_atom": 1.2, "centre_eV": -4.67, "lower_mark_eV": -8.6, "upper_mark_eV": -1.2}, "In 5p": {"electrons_per_atom": 1.7, "centre_eV": -3.57, "lower_mark_eV": -8.2, "upper_mark_eV": -0.6}, "Ga 4s": {"electrons_per_atom": 1.1, "centre_eV": -6.2, "lower_mark_eV": -9.4, "upper_mark_eV": -1.9}, "Ga 4p": {"electrons_per_atom": 2.2, "centre_eV": -3.46, "lower_mark_eV": -7.4, "upper_mark_eV": -0.6}}, "states_at_the_fermi_level_per_eV_per_atom": 0.49, "mean_states_per_eV_per_atom_in_ranges_from_the_fermi_level": {"−1.5 to 0 eV": 0.42, "−0.3 to 0 eV": 0.41, "0 to 0.3 eV": 0.48, "0 to 1.5 eV": 0.43}, "shares_at_the_fermi_level_percent": {"In 5p": 60, "In 5s": 21, "Ga 4p": 14, "Ga 4s": 3, "the rest": 2}, "states_at_the_fermi_level_per_eV_per_atom_of_its_element": {"In 5s": 0.13, "In 5p": 0.37, "Ga 4s": 0.081, "Ga 4p": 0.35}}, "structure": {"origin_choice": 2, "cell": {"a": 6.454, "c": 6.09}, "sites": [["In", "8m", 0.0755, 0.9245, 0.2743], ["Ga", "2a", 0.25, 0.25, 0]], "relaxed_in": "r²SCAN", "starting_structure": "a calculated one from the Alexandria database"}, "ground_state": {"method": "r²SCAN", "program": "our DFT code", "energy_above_hull_meV_per_atom": 27, "magnetic_order": "none"}, "notes_on_the_results": {"notes": ["Within 1.5 eV of the Fermi level the density of states, per eV and atom and averaged over about 0.1 eV, is highest (0.50) at +0.05 eV. Within 1.5 eV of the Fermi level it is lowest (0.38) at +0.40 eV."]}, "run_times": {"this_property": ["Our DFT code, r²SCAN single point with density of states (10 atoms, 6×6×6 k-mesh, 1,100-point k-mesh for the density of states): 12 s on 16 vCPUs (AMD EPYC)."]}}